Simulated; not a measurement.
{"formula": "La6RuIr", "space_group": "R-3", "property": "electric field gradients and quadrupole couplings", "method": {"name": "r²SCAN", "program": "dft", "known_error": "These runs use's own PAW data, which differ from the ground state's."}, "notes": ["The gradients are for atoms at rest. Vzz is the tensor's principal value of largest size. A coupling is the size of eQVzz/h, for the isotope's tabulated quadrupole moment Q (Stone, IAEA, INDC(NDS)-0833, 2021).", "Spin–orbit coupling is left out, which can move the gradients at and beside Ir. In our tests it moved some heavy elements' by next to nothing, and Bi's in Bi₂Se₃ by over half."], "caution": "Some of these results are doubtful; see the notes after them.", "values": {"sites": {"La": {"Vzz_1e21_V_per_m2": -8.01, "asymmetry": 0.32, "isotope": "139La", "quadrupole_coupling_size_MHz": 39.9, "highest_NQR_line_MHz": 8.46}, "Ru": {"Vzz_1e21_V_per_m2": 0.25, "asymmetry": 0.0, "isotope": "101Ru", "quadrupole_coupling_size_MHz": 2.81, "highest_NQR_line_MHz": 0.843}, "Ir": {"Vzz_1e21_V_per_m2": 0.64, "asymmetry": 0.0, "Vzz_axis": "along c", "isotope": "191Ir", "quadrupole_coupling_size_MHz": 12.7, "highest_NQR_line_MHz": 6.33}}}, "structure": {"cell": {"a": 6.96, "c": 20.196}, "sites": [["La", "18f", -0.0021, 0.329, 0.9176], ["Ru", "3a", 0, 0, 0], ["Ir", "3b", 0, 0, 0.5]], "relaxed_in": "r²SCAN", "starting_structure": "a calculated one from the Alexandria database"}, "ground_state": {"method": "r²SCAN", "program": "dft", "energy_above_hull_meV_per_atom": 58, "magnetic_order": null}, "notes_on_the_results": {"notes": ["At Ir, a coarser mesh of k-points changes the gradient by 6%.", "By Löwdin's projections in the DFT code, Ir's d orbitals hold 8.06 electrons, and dxy + dx²−y² − (dxz + dyz)/2 − dz² is +0.01, with z along the axis of Vzz. These counts move charge from anions to cations, so they compare only between sites with like neighbours, and to about 0.03 electron. A positive imbalance makes Vzz more positive, but uneven p orbitals, which aren't counted, often outweigh it.", "The gradient at Ir is less sure than the known error says.", "At La and Ru, a coarser mesh of k-points may change the gradient by up to a quarter, or by 0.04 × 10²¹ V/m² where it is small."]}, "run_times": {"this_property": ["r²SCAN single point with electric field gradients (8 atoms, 1,600 k-points): 4.4 min on 4 vCPUs (Intel Xeon).", "r²SCAN single point with electric field gradients on a coarser k-mesh as a check (8 atoms, 9×9×9 k-mesh): 54 s on 4 vCPUs (Intel Xeon).", "r²SCAN single point (8 atoms, 7×7×7 k-mesh): 40 s on 4 vCPUs (AMD EPYC).", "Together these used 24 vCPU-minutes."]}}